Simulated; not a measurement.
{"formula": "AgCu5Br12", "space_group": "P-1", "property": "magnetic ground state among collinear orders", "method": {"name": "r²SCAN+U+rVV10 (U = 3 eV on Cu)", "program": "dft", "known_error": "It can choose the wrong order, or give one to a crystal that really has none, and on three antiferromagnets of divalent Cu in our tests, r²SCAN with a U made the strongest coupling 1.3 to 1.9 times the measured one. Its competing phases and elements may have used any of our builds. Put on one zero, their energies agreed within 0.13 meV per atom in nine of ten, but about one magnetic run in fifty ended in another state."}, "notes": ["The moments are spins alone, and a site's is that within a sphere whose radius is about 0.4 of its atom's shortest bond.", "A label such as Cu1 counts that element's sites, in the structure's order.", "In our tests on five chlorides and bromides, the gap in r²SCAN with a U was up to 1.5 eV too narrow.", "Where Cu is beyond divalent, the gap and the moments can be false: r²SCAN with a U gave both to LaCuO₃, whose films are paramagnetic metals (Wang et al., arXiv:2504.07369, 2025)."], "caution": "Some of these results are doubtful; see the notes after them.", "structure": {"cell": {"a": 6.378, "b": 6.369, "c": 12.352, "alpha": 85.41, "beta": 80.73, "gamma": 68.01}, "sites": [["Ag", "1a", 0, 0, 0], ["Cu", "1f", 0.5, 0, 0.5], ["Cu", "2i", 0.1676, 0.6669, 0.501], ["Cu", "2i", 0.3351, 0.3336, -0.0003], ["Br", "2i", 0.0918, 0.3078, 0.8742], ["Br", "2i", 0.1525, 0.3886, 0.3815], ["Br", "2i", 0.1814, 0.9442, 0.6203], ["Br", "2i", 0.2662, 0.0476, 0.125], ["Br", "2i", 0.4258, 0.6159, 0.8786], ["Br", "2i", 0.4835, 0.7222, 0.381]], "relaxed_in": "r²SCAN+U+rVV10 (U = 3 eV on Cu)", "starting_structure": "a calculated one from the Alexandria database"}, "values": {"magnetic_order": "antiferromagnetic", "kind_of_order_is_decided_in_this_method": true, "net_moment_μB_per_formula_unit": 0.0, "site_moments_μB": {"Ag": [0.27, -0.27], "Cu1": [0.46, -0.46], "Cu2": [0.47, -0.47], "Cu3": [0.46, -0.46], "Br1": [0.17, -0.17], "Br3": [0.17, -0.17], "Br4": [0.17, -0.17], "Br6": [0.17, -0.17]}, "list_of_orders": [{"order": "the ground state's order (spins opposed in all of the Cu3–Cu3 pairs at 3.48 Å, none of the Cu1–Cu2 pairs at 3.53 Å, none of the Ag–Cu3 pairs at 3.56 Å, all of the Cu2–Cu2 pairs at 3.95 Å, none at 3.99 Å and all of the Ag–Cu2 pairs at 6.45 Å)", "energy_meV_per_magnetic_atom": -8.9}, {"order": "spins opposed in all of the Cu3–Cu3 pairs at 3.48 Å, none of the Cu1–Cu2 pairs at 3.53 Å, none of the Ag–Cu3 pairs at 3.56 Å, none of the Cu2–Cu2 pairs at 3.95 Å, all at 3.99 Å and none of the Ag–Cu2 pairs at 6.45 Å", "energy_meV_per_magnetic_atom": -8.5}, {"order": "spins opposed in all of the Cu3–Cu3 pairs at 3.48 Å, none of the Cu1–Cu2 pairs at 3.53 Å, none of the Ag–Cu3 pairs at 3.56 Å, none of the Cu2–Cu2 pairs at 3.95 Å, all at 3.99 Å and all of the Ag–Cu2 pairs at 6.45 Å", "energy_meV_per_magnetic_atom": -8.4}, {"order": "Ag opposed to Cu (spins opposed in none of the Cu3–Cu3 pairs at 3.48 Å, none of the Cu1–Cu2 pairs at 3.53 Å, all of the Ag–Cu3 pairs at 3.56 Å, none of the Cu2–Cu2 pairs at 3.95 Å, none at 3.99 Å and all of the Ag–Cu2 pairs at 6.45 Å)", "energy_meV_per_magnetic_atom": 0}]}, "ground_state": {"method": "r²SCAN+U+rVV10", "program": "dft", "energy_above_hull_meV_per_atom": 4}, "notes_on_the_results": {"notes": ["By their coarse meshes of k-points, the list's energies can be several meV off.", "Spins are opposed in all of the Cu3–Cu3 pairs at 3.50 Å and in none of the Cu1–Cu2 pairs at 3.51 Å. The spins form (012) layers 1.4 Å apart, three up and three down.", "This is the lowest state found from 48 collinear starts. The list's distances and energies, per Ag or Cu atom, are from rougher runs with fewer k-points, on the structure relaxed from parallel spins. With the two compared states relaxed and with the full k-points, this state lies 9.6 meV per Ag or Cu atom below the state that parallel spins led to. Some spins of a parallel start turned over by themselves, so there is no relaxed parallel state to compare with. The list leaves out further states, from −8.0 up.", "The electrons with a U may settle in several states, and this is the lowest that a search found in this cell."]}}